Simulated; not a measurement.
{"formula": "YSc2Zr3N6", "space_group": "C2/m", "property": "optical response and colour of a metal", "method": {"name": "r²SCAN", "program": "dft", "known_error": "In our tests on 21 metals, its reflectance near 633 nm missed the measured one by 4 percentage points in the median, but by 19 to 28 in copper, TiN and AuAl₂, and in an earlier test by 38 in VN."}, "notes": ["The spectrum is that of independent particles, without local fields or spin–orbit coupling. The free electrons' damping isn't calculated, but taken as 0.1 eV. The transitions between bands are smeared by 0.1 eV, and their lifetimes, which would smooth peaks and dips, are left out.", "A reflectance is a flat surface's at normal incidence, and the colour is that of its mirror reflection in daylight. They and ε are means over polarisations. The film is free-standing and has that mean ε, and the sunlight is AM1.5G. The sphere is far smaller than the wavelength, and a value for a range is a mean over photon energy. The dip is the lowest clear local minimum from 390 to 750 nm, and its place is only rough.", "The lowest plasmon is taken as the first energy at which ε₁ rises through zero with an ε₂ under 2, or under 5 if that zero is sharp. The strongest peak of energy loss can lie far higher."], "structure": {"cell": {"a": 5.637, "b": 9.762, "c": 5.65, "beta": 109.46}, "sites": [["Y", "2a", 0, 0, 0], ["Sc", "4g", 0, 0.3333, 0], ["Zr", "2d", 0, 0.5, 0.5], ["Zr", "4h", 0, 0.1679, 0.5], ["N", "4i", 0.2574, 0, 0.7443], ["N", "8j", 0.2431, 0.3286, 0.7433]], "relaxed_in": "r²SCAN", "starting_structure": "a calculated one from the Alexandria database"}, "values": {"unscreened_plasma_energy_of_free_electrons_eV": 6.01, "least_unscreened_plasma_energy_over_polarisations_eV": 5.93, "polarisation_of_plasmon_and_onset": "none, as they are those of the mean ε", "lowest_plasmon_eV": 2.37, "interband_onset_eV": null, "width_of_clear_window_above_plasmon_eV": 0.41, "reflectance_percent": {"450 nm": 10, "550 nm": 57, "633 nm": 83, "650 nm": 85}, "permittivity_at_633_nm": {"ε1": -4.2, "ε2": 1.0}, "dip_in_reflectance": {"wavelength_nm": 490, "reflectance_percent": 2}, "interband_ε2": {"0.5 eV": 9.8, "0.75 eV": 4.3, "1 eV": 3.0, "1.25 eV": 1.9, "1.5 eV": 1.2, "2 eV": 0.53, "3 eV": 2.2, "5 eV": 5.0}, "plasmonic_quality_−ε1/ε2_at_633_nm": 4.1, "colour_CIELAB": {"L*": 77, "a*": 23, "b*": 70, "C*": 74}, "sunlight_absorbed_by_an_opaque_piece_percent": 31, "daylight_through_a_10_nm_film_percent": 90, "width_of_hyperbolic_range_eV": 0.0, "absorption_of_a_small_sphere_in_water_um2_per_um3": {"400 to 700 nm": 40, "700 to 1350 nm": 4.3}, "mean_interband_ε2_from_800_to_2500_nm": 3.2}, "ground_state": {"method": "r²SCAN", "program": "dft", "energy_above_hull_meV_per_atom": 26, "magnetic_order": "none"}, "notes_on_the_results": {"notes": ["The free electrons' plasma energy is 6.01 eV (6.1 along a, 6.0 perpendicular to the ab plane and 5.9 along b). With the transitions between bands, the lowest plasmon lies at 2.37 eV, where the mean ε₁ rises through zero and ε₂, with the free electrons' part, is 0.60.", "The mean ε₂ of the transitions between bands is already over 1 at 0.3 eV, the lowest energy that is looked at, so no onset is given. But it falls under 1 higher up. Counting only energies below 5 eV, it stays there longest from 1.61 eV, and that stretch ends at 2.79 eV. It stays under 1 from the plasmon up to 2.79 eV, which is a clear window of 0.41 eV.", "At 633 nm, depending on the polarisation, the reflectance runs from 77 to 86%, a contrast of 9 points.", "Between 0.5 and 5 eV, a small sphere of it in water absorbs with its most prominent peak at 2.02 eV, where its cross-section for each volume is 242 μm² per μm³ and ε is −3.5 + 0.74i. The sphere's plasmon needs ε₁ near −3.5 and a small ε₂."]}, "run_times": {"this_property": ["r²SCAN single point with independent-particle optics (12 atoms, 8×8×8 k-mesh, 129 bands, k·p interpolation between the k-points): 55 s on 16 vCPUs (AMD EPYC)."]}}